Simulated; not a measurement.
{"formula": "Sc5Sn3", "space_group": "P6_3/mcm", "property": "a calculation that gave no result", "of": "relaxed structure and ground state", "method": {"name": "SCAN", "program": "VASP 6.6.1", "in_general": "The crystal is relaxed with density functional theory in VASP, a plane-wave PAW code, using SCAN, a meta-GGA functional, with spin. DFT starts from a learned potential's guess (PET-MAD or PET-OMat) where that lies near the starting structure, and from the starting structure too where the guess goes far. A few collinear magnetic orders are tried wherever a moment survives, and the relaxation keeps the starting symmetry unless such an order lowers it. All this is at 0 K, for perfectly ordered crystals, without zero-point energy, spin–orbit coupling, a Hubbard U or long-range dispersion forces. VASP gives the energies, forces and stresses, and our own optimiser moves the atoms and the cell, with the stress corrected for the finite cutoff."}, "notes": ["Its times may leave out other runs that it had begun."], "structure": {"relaxed_in": null, "starting_structure": "a measured one from the Crystallography Open Database", "before_relaxation": {"space_group": "P6_3/mcm", "cell": {"a": 8.35, "c": 6.055}, "sites": [["Sc", "4d", "1/3", "2/3", 0], ["Sc", "6g", 0.2376, 0, 0.25], ["Sn", "6g", 0.6049, 0, 0.25]]}}, "notes_on_the_results": {"notes": ["The electrons did not reach self-consistency."]}, "run_times": {"this_calculation": ["VASP, SCAN single point (16 atoms, 3×3×3 k-mesh, spin-polarised, light settings): 44 min on 4 vCPUs (AMD EPYC).", "The learned potential PET-OMat, finite-difference Hessian to precondition DFT's relaxation (16 atoms): 9 s on 4 vCPUs (AMD EPYC).", "VASP, SCAN relaxation, with its SCF unconverged, 2 runs (16 atoms, 80 k-points): 61 to 84 min each on 16 vCPUs (AMD EPYC).", "VASP, check of an input that wasn't run, unfinished: 1 s on 16 vCPUs (AMD EPYC).", "Together these used 42 vCPU-hours."]}}